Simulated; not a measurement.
{"series": "Ions by the loss of OH from Hf(NMe2)₃₋ₙ(OH)ₙ, in the gas", "what_changes": "the number of NMe2 ligands that OH replaces, n", "about": "These values are gathered from the members' own records, and the series may have further members that aren't given here. A pair of members is compared in the methods that have both. The methods disagree on it if two put it in opposite orders, each by more than any stated margin, and it's otherwise too close to tell if one is within that margin. Signs are counted likewise. A percentage is null where the mean size is within the margin. Agreement between methods doesn't show that they're right.", "quantities": [{"quantity": "the threshold at 0 K of dissociative attachment, with the electron on what is lost, in eV", "methods_and_checks": ["A threshold is the least energy that an electron has to bring for the parts at rest, with no barrier or resonance calculated, and a negative one means that the step gives out energy. Single points in PySCF, in a triple-zeta basis with diffuse functions (quadruple zeta for CCSD(T)), on ωB97X-D3(BJ) structures, with a shared spin–orbit shift and, unless the value is vertical, zero-point energy. A member may never have been made. Each ion has the lowest form that any start reached. Other isomers weren't searched for, and may lie lower. Thresholds of attachment aren't checked against measurements."], "members": [{"member": "e⁻ + Hf(NMe2)2(OH) → Hf(NMe2)2 + OH⁻", "ωB97M-V": 3.65, "PBE0-D3(BJ)": 3.86, "r²SCAN-D4": 4.11, "B2GP-PLYP-D3(BJ)": 3.7}, {"member": "e⁻ + Hf(NMe2)(OH)2 → Hf(NMe2)(OH) + OH⁻", "ωB97M-V": 3.7, "PBE0-D3(BJ)": 3.92, "r²SCAN-D4": 4.24, "B2GP-PLYP-D3(BJ)": 3.74, "CCSD(T)": 3.61}, {"member": "e⁻ + Hf(OH)3 → Hf(OH)2 + OH⁻", "ωB97M-V": 3.63, "PBE0-D3(BJ)": 3.9, "r²SCAN-D4": 4.25, "B2GP-PLYP-D3(BJ)": 3.72, "CCSD(T)": 3.56}], "agreement": {"margin": 0.05, "all methods": {"on_each_member's_sign": {"agree": 3, "disagree": 0}, "on_each_pair's_order": {"agree": 0, "disagree": 0, "too_close_to_tell": 3}}, "PBE0-D3(BJ) against ωB97M-V": {"on_each_member's_sign": {"agree": 3, "disagree": 0}, "on_each_pair's_order": {"agree": 0, "disagree": 0, "too_close_to_tell": 3}, "mean_difference": 0.233, "mean_absolute_difference_as_percent_of_the_mean_size": 6.4, "mean_absolute_difference_in_changes_between_members_as_percent_of_their_mean_size": null}, "r²SCAN-D4 against ωB97M-V": {"on_each_member's_sign": {"agree": 3, "disagree": 0}, "on_each_pair's_order": {"agree": 0, "disagree": 0, "too_close_to_tell": 3}, "mean_difference": 0.54, "mean_absolute_difference_as_percent_of_the_mean_size": 14.8, "mean_absolute_difference_in_changes_between_members_as_percent_of_their_mean_size": null}, "B2GP-PLYP-D3(BJ) against ωB97M-V": {"on_each_member's_sign": {"agree": 3, "disagree": 0}, "on_each_pair's_order": {"agree": 0, "disagree": 0, "too_close_to_tell": 3}, "mean_difference": 0.06, "mean_absolute_difference_as_percent_of_the_mean_size": 1.6, "mean_absolute_difference_in_changes_between_members_as_percent_of_their_mean_size": null}, "CCSD(T) against ωB97M-V": {"on_each_member's_sign": {"agree": 2, "disagree": 0}, "on_each_pair's_order": {"agree": 0, "disagree": 0, "too_close_to_tell": 1}, "mean_difference": -0.08, "mean_absolute_difference_as_percent_of_the_mean_size": 2.2, "mean_absolute_difference_in_changes_between_members_as_percent_of_their_mean_size": 28.6}}}, {"quantity": "the threshold at 0 K of dissociative ionisation, in eV", "methods_and_checks": ["A threshold is the least energy that an electron has to bring for the parts at rest, with no barrier or resonance calculated, and a negative one means that the step gives out energy. Single points in PySCF, in a triple-zeta basis with diffuse functions (quadruple zeta for CCSD(T)), on ωB97X-D3(BJ) structures, with a shared spin–orbit shift and, unless the value is vertical, zero-point energy. A member may never have been made. Each ion has the lowest form that any start reached. Other isomers weren't searched for, and may lie lower. The check that follows covers only the members that are marked as within it. On 16 measured thresholds of dissociative ionisation (of halomethanes, three hydrides and three carbonyls), ωB97M-V is off by a mean of 0.25 eV (2.1%), which passes the limit of 3% that was set beforehand, as do its trends."], "members": [{"member": "e⁻ + Hf(NMe2)2(OH) → Hf(NMe2)2⁺ + OH + 2 e⁻", "ωB97M-V": 11.23, "PBE0-D3(BJ)": 11.05, "r²SCAN-D4": 11.16, "B2GP-PLYP-D3(BJ)": 11.16}, {"member": "e⁻ + Hf(NMe2)(OH)2 → Hf(NMe2)(OH)⁺ + OH + 2 e⁻", "ωB97M-V": 11.58, "PBE0-D3(BJ)": 11.39, "r²SCAN-D4": 11.51, "B2GP-PLYP-D3(BJ)": 11.51, "CCSD(T)": 11.62}, {"member": "e⁻ + Hf(OH)3 → Hf(OH)2⁺ + OH + 2 e⁻", "ωB97M-V": 12.0, "PBE0-D3(BJ)": 11.85, "r²SCAN-D4": 11.96, "B2GP-PLYP-D3(BJ)": 12.0, "CCSD(T)": 12.07}], "agreement": {"margin": 0.05, "all methods": {"on_each_member's_sign": {"agree": 3, "disagree": 0}, "on_each_pair's_order": {"agree": 3, "disagree": 0}}, "PBE0-D3(BJ) against ωB97M-V": {"on_each_member's_sign": {"agree": 3, "disagree": 0}, "on_each_pair's_order": {"agree": 3, "disagree": 0}, "mean_difference": -0.173, "mean_absolute_difference_as_percent_of_the_mean_size": 1.5, "mean_absolute_difference_in_changes_between_members_as_percent_of_their_mean_size": 5.2}, "r²SCAN-D4 against ωB97M-V": {"on_each_member's_sign": {"agree": 3, "disagree": 0}, "on_each_pair's_order": {"agree": 3, "disagree": 0}, "mean_difference": -0.06, "mean_absolute_difference_as_percent_of_the_mean_size": 0.5, "mean_absolute_difference_in_changes_between_members_as_percent_of_their_mean_size": 3.9}, "B2GP-PLYP-D3(BJ) against ωB97M-V": {"on_each_member's_sign": {"agree": 3, "disagree": 0}, "on_each_pair's_order": {"agree": 3, "disagree": 0}, "mean_difference": -0.0467, "mean_absolute_difference_as_percent_of_the_mean_size": 0.4, "mean_absolute_difference_in_changes_between_members_as_percent_of_their_mean_size": 9.1}, "CCSD(T) against ωB97M-V": {"on_each_member's_sign": {"agree": 2, "disagree": 0}, "on_each_pair's_order": {"agree": 1, "disagree": 0}, "mean_difference": 0.055, "mean_absolute_difference_as_percent_of_the_mean_size": 0.5, "mean_absolute_difference_in_changes_between_members_as_percent_of_their_mean_size": 7.1}}}, {"quantity": "the threshold at 0 K of dissociative attachment, with the electron on what remains, in eV", "methods_and_checks": ["A threshold is the least energy that an electron has to bring for the parts at rest, with no barrier or resonance calculated, and a negative one means that the step gives out energy. Single points in PySCF, in a triple-zeta basis with diffuse functions (quadruple zeta for CCSD(T)), on ωB97X-D3(BJ) structures, with a shared spin–orbit shift and, unless the value is vertical, zero-point energy. A member may never have been made. Each ion has the lowest form that any start reached. Other isomers weren't searched for, and may lie lower. Thresholds of attachment aren't checked against measurements."], "members": [{"member": "e⁻ + Hf(NMe2)2(OH) → Hf(NMe2)2⁻ + OH", "ωB97M-V": 5.45, "PBE0-D3(BJ)": 5.35, "r²SCAN-D4": 5.47, "B2GP-PLYP-D3(BJ)": 5.5}, {"member": "e⁻ + Hf(NMe2)(OH)2 → Hf(NMe2)(OH)⁻ + OH", "ωB97M-V": 5.36, "PBE0-D3(BJ)": 5.26, "r²SCAN-D4": 5.41, "B2GP-PLYP-D3(BJ)": 5.42, "CCSD(T)": 5.3}, {"member": "e⁻ + Hf(OH)3 → Hf(OH)2⁻ + OH", "ωB97M-V": 5.23, "PBE0-D3(BJ)": 5.23, "r²SCAN-D4": 5.37, "B2GP-PLYP-D3(BJ)": 5.31, "CCSD(T)": 5.19}], "agreement": {"margin": 0.05, "all methods": {"on_each_member's_sign": {"agree": 3, "disagree": 0}, "on_each_pair's_order": {"agree": 2, "disagree": 0, "too_close_to_tell": 1}}, "PBE0-D3(BJ) against ωB97M-V": {"on_each_member's_sign": {"agree": 3, "disagree": 0}, "on_each_pair's_order": {"agree": 2, "disagree": 0, "too_close_to_tell": 1}, "mean_difference": -0.0667, "mean_absolute_difference_as_percent_of_the_mean_size": 1.2, "mean_absolute_difference_in_changes_between_members_as_percent_of_their_mean_size": 45.5}, "r²SCAN-D4 against ωB97M-V": {"on_each_member's_sign": {"agree": 3, "disagree": 0}, "on_each_pair's_order": {"agree": 2, "disagree": 0, "too_close_to_tell": 1}, "mean_difference": 0.07, "mean_absolute_difference_as_percent_of_the_mean_size": 1.3, "mean_absolute_difference_in_changes_between_members_as_percent_of_their_mean_size": 54.5}, "B2GP-PLYP-D3(BJ) against ωB97M-V": {"on_each_member's_sign": {"agree": 3, "disagree": 0}, "on_each_pair's_order": {"agree": 3, "disagree": 0}, "mean_difference": 0.0633, "mean_absolute_difference_as_percent_of_the_mean_size": 1.2, "mean_absolute_difference_in_changes_between_members_as_percent_of_their_mean_size": 13.6}, "CCSD(T) against ωB97M-V": {"on_each_member's_sign": {"agree": 2, "disagree": 0}, "on_each_pair's_order": {"agree": 1, "disagree": 0}, "mean_difference": -0.05, "mean_absolute_difference_as_percent_of_the_mean_size": 0.9, "mean_absolute_difference_in_changes_between_members_as_percent_of_their_mean_size": 15.4}}}]}